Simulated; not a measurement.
{"formula": "FeNi2B", "space_group": "Pnma", "property": "electric field gradients and quadrupole couplings", "method": {"name": "r²SCAN", "program": "our DFT code", "known_error": "In our tests on 74 crystals, none a known magnet or with a U, 83 quadrupole couplings lay typically 10% from the measured ones, but small ones can be far off, and in four salts with nearly degenerate d orbitals Fe's Mössbauer splittings were mostly 1.6 to 3 times too large."}, "notes": ["The gradients are for atoms at rest. Vzz is the tensor's principal value of largest size. A coupling is the size of eQVzz/h, for the isotope's tabulated quadrupole moment Q (Stone, IAEA, INDC(NDS)-0833, 2021).", "The gradient at Ni is less sure than the known error says. In our repeats of gradients over 0.3 × 10²¹ V/m² that passed our other checks, our DFT code's and VASP's sizes differed by over a quarter at 17 of 48 sites of Ni and 12 of 44 of Ir, against 4% of all others.", "The gradients are those of the magnetic state, whose order, uneven filling of the orbitals or slight distortion can give a site a gradient or an asymmetry that the structure's symmetry forbids. Where it makes a site's atoms differ, the largest is given. An NQR line leaves out the hyperfine field of that order, which would split it.", "The remaining notes are on the crystal's structure and ground state.", "r²SCAN puts the magnetic metals Cr, Fe and Co too low in energy beside many of their compounds, so one that has been made can seem unstable, most of all where that element is among its competing phases.", "r²SCAN can give a metal moments that are too large, or that the real one lacks, and can choose the wrong order."], "caution": "Some of these results are doubtful; see the notes after them.", "structure": {"cell": {"a": 5.252, "b": 6.623, "c": 4.382}, "sites": [["Fe", "4c", 0.0291, 0.25, 0.1355], ["Ni", "8d", 0.1793, 0.0636, 0.6462], ["B", "4c", 0.3838, 0.25, 0.9155]], "relaxed_in": "r²SCAN", "starting_structure": "a calculated one, made by putting other elements into a structure from the Materials Project or the Crystallography Open Database and relaxing it with the learned potential PET-OMat"}, "values": {"sites": {"Fe": {"Vzz_1e21_V_per_m2": -4.29, "asymmetry": 0.45}, "Ni": {"Vzz_1e21_V_per_m2": 1.59, "asymmetry": 0.46, "isotope": "61Ni", "quadrupole_coupling_size_MHz": 6.23, "highest_NQR_line_MHz": 3.22}, "B": {"Vzz_1e21_V_per_m2": -0.37, "asymmetry": 0.73, "Vzz_axis": "at 47° to its shortest bond (to Ni)", "isotope": "11B", "quadrupole_coupling_size_MHz": 0.362, "highest_NQR_line_MHz": 0.196}}}, "ground_state": {"method": "r²SCAN", "program": "our DFT code", "energy_above_hull_meV_per_atom": 37, "magnetic_order": "ferromagnetic"}, "notes_on_the_results": {"notes": ["By Löwdin's projections, B's p orbital along the axis of Vzz holds 1.00 electrons, and the two across it 1.00 each on average. These counts move charge from anions to cations, so they compare only between sites with like neighbours, and to about 0.03 electron. In our tests an imbalance of under 0.2 electron followed the gradient poorly.", "At Fe and Ni, a coarser mesh of k-points may change the gradient by up to a quarter, or by 0.04 × 10²¹ V/m² where it is small."]}, "run_times": {"this_property": ["Our DFT code, r²SCAN single point with electric field gradients, 2 runs (16 atoms, spin-polarised): 64 s (560 k-points) and 2.2 min (1,200 k-points) on 16 vCPUs (Intel Xeon).", "Our DFT code, r²SCAN single point (16 atoms, 560 k-points, spin-polarised): 53 s on 16 vCPUs (AMD EPYC).", "Together these used 66 vCPU-minutes."]}}